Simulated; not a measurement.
{"formula": "C6H24F6N2O2Sn", "space_group": "C2/m", "property": "band gap", "method": {"name": "HSE06, without phonons or spin–orbit coupling, but for the values that name the coupling", "program": "dft", "known_error": "In our tests on crystals of molecules or rare-gas atoms, HSE06's gap was 2 to 4.6 eV narrower than our G₀W₀'s and 3.8 narrower than one measured band gap, though 0.3 above one edge of absorption."}, "notes": ["The change that spin–orbit coupling makes to the gap is from HSE06 made self-consistent with it.", "Coordinates of k are in the reciprocal axes of the conventional cell."], "values": {"band_gap_eV": 7.18, "gap_type": "direct", "valence_top_at": "Γ", "conduction_bottom_at": "Γ", "least_direct_gap_eV": 7.18, "band_gap_with_spin_orbit_eV": 7.18, "least_direct_gap_with_spin_orbit_eV": 7.18}, "structure": {"cell": {"a": 14.561, "b": 7.235, "c": 7.757, "beta": 119.1}, "sites": [["N", "4i", 0.2357, 0, 0.7201], ["H", "4i", 0.2094, 0, 0.9643], ["H", "4i", 0.3024, 0, 0.7011], ["H", "8j", 0.0398, 0.3923, 0.2421], ["H", "8j", 0.1072, 0.1751, 0.6526], ["H", "8j", 0.1471, 0.1611, 0.4683], ["H", "8j", 0.1762, 0.377, 0.0013], ["H", "8j", 0.2243, 0.2897, 0.6892], ["Sn", "2a", 0, 0, 0], ["C", "4i", 0.2758, 0, 0.9364], ["C", "8j", 0.1739, 0.1696, 0.6255], ["O", "4i", 0.416, 0, 0.6957], ["F", "4i", 0.1483, 0, 0.2049], ["F", "8j", 0.0309, 0.1929, 0.8543]], "relaxed_in": "r²SCAN+rVV10", "starting_structure": "a calculated one from the Materials Project"}, "ground_state": {"method": "r²SCAN+rVV10", "program": "dft", "energy_above_hull_meV_per_atom": 72, "band_gap_eV": 5.86, "band_gap_with_spin_orbit_eV": 5.86, "magnetic_order": "none"}, "notes_on_the_results": {"notes": ["The valence bands are as high at a point near k = (0, 0.27, 0), to within 0.01 eV."]}, "run_times": {"this_property": ["HSE06 single point with band energies, 2 runs (41 atoms, 16 k-points): 9 s (bands at 1 k-point) and 14 s (bands at 4 k-points) on 16 vCPUs (AMD EPYC).", "HSE06+SOC single point with band energies (41 atoms, 16 k-points, bands at 1 k-point): 84 s on 16 vCPUs (Intel Xeon).", "Together these used 29 vCPU-minutes."]}}